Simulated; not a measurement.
{"formula": "CrH", "space_group": "P6_3/mmc", "property": "relaxed structure and ground state", "method": {"name": "PBEsol", "program": "dft", "in_general": "The crystal is relaxed with density functional theory in a plane-wave PAW code, using PBEsol, a GGA functional, with spin. DFT starts from a learned potential's guess (PET-MAD or PET-OMat) where that lies near the starting structure, and from the starting structure too where the guess goes far. A few collinear magnetic orders are tried wherever a moment survives, and the relaxation keeps the starting symmetry unless such an order lowers it. All this is at 0 K, for perfectly ordered crystals, without zero-point energy, spin–orbit coupling, a Hubbard U or long-range dispersion forces."}, "values": {"volume_Å3_per_atom": 6.51, "density_g_per_cm3": 6.76, "formation_energy_eV_per_atom": -0.118, "band_gap_eV": 0.0, "magnetic_order": "none"}, "structure": {"cell": {"a": 2.645, "c": 4.298}, "sites": [["Cr", "2c", "1/3", "2/3", 0.25], ["H", "2a", 0, 0, 0]], "relaxed_in": "PBEsol", "starting_structure": "a calculated one from the Alexandria database", "before_relaxation": {"space_group": "P6_3/mmc", "cell": {"a": 2.67, "c": 4.35}, "sites": [["Cr", "2c", "1/3", "2/3", 0.25], ["H", "2a", 0, 0, 0]]}}, "notes_on_the_results": {"notes": ["Relaxed CrH: space group P6_3/mmc, 4 atoms in the primitive cell, 6.51 Å³ per atom, 6.76 g/cm³", "Neighbours: Cr has 6 H at 1.87 Å and 12 Cr at 2.64 Å [distorted CrH₆ trigonal prism]. H has 6 Cr at 1.87 Å.", "Formation energy: −0.118 eV per atom, from bcc Cr (space group Im-3m) and H₂ molecules.", "Magnetism: no moments. No lower state came from starting with parallel or opposed spins.", "Band gap (PBEsol): none, so it is a metal. The density of states at the Fermi level, averaged over about 0.1 eV, is 0.50 per eV per atom."]}, "run_times": {"this_calculation": ["PBEsol single point, 20 runs: from 2 s (4 atoms, 486 k-points, spin-polarised) to 7 s (16 atoms, 384 k-points, spin-polarised, light settings) on 4 vCPUs (AMD EPYC), summing to 70 s.", "PBEsol single point (16 atoms, 384 k-points, spin-polarised, light settings): 5 s on 16 vCPUs (AMD EPYC).", "PBEsol relaxation, 2 runs (4 atoms, 8 steps): 4 s (1,764 k-points) and 9 s (10,000 k-points) on 4 vCPUs (AMD EPYC).", "PBEsol single point with band energies (4 atoms, 2,025 k-points, bands at 544 k-points): 4 s on 4 vCPUs (AMD EPYC).", "Together these used 7.1 vCPU-minutes."]}}